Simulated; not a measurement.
{"formula": "TlSc2F7", "space_group": "Cmmm", "property": "band gap", "method": {"name": "HSE06, without phonons or spin–orbit coupling, but for the values that name the coupling", "program": "dft"}, "notes": ["The change that spin–orbit coupling makes to the gap is from HSE06 made self-consistent with it.", "In our tests on five halides of Tl or Pb, HSE06's gap with the coupling was 0.4 to 1.0 eV narrower than the measured one.", "Coordinates of k are in the reciprocal axes of the conventional cell."], "structure": {"cell": {"a": 6.532, "b": 10.792, "c": 4.068}, "sites": [["Tl", "2a", 0, 0, 0], ["Sc", "4j", 0, 0.3088, 0.5], ["F", "2c", 0.5, 0, 0.5], ["F", "4i", 0, 0.302, 0], ["F", "8q", 0.1895, 0.1475, 0.5]], "relaxed_in": "r²SCAN", "starting_structure": "a calculated one, made by putting other elements into a structure from the Materials Project or the Crystallography Open Database and relaxing it with the learned potential PET-OMat"}, "values": {"band_gap_eV": 6.19, "gap_type": "indirect", "valence_top_at": "zone-boundary point k = (0, 1, 0.5)", "conduction_bottom_at": "zone-boundary point k = (0, 1, 0)", "least_direct_gap_eV": 6.46, "least_direct_gap_at": "zone-boundary point k = (0, 1, 0)", "band_gap_with_spin_orbit_eV": 6.19, "least_direct_gap_with_spin_orbit_eV": 6.46}, "ground_state": {"method": "r²SCAN", "program": "dft", "energy_above_hull_meV_per_atom": 0, "band_gap_eV": 5.05, "band_gap_with_spin_orbit_eV": 5.05, "magnetic_order": "none"}, "notes_on_the_results": {"on_the_method": {"known_error": "In our tests on 19 halides to which it gave over 6 eV, HSE06 was 2 eV narrower than the measured gap on average."}}, "run_times": {"this_property": ["HSE06 single point with band energies, 2 runs (10 atoms): 12 s (36 k-points, bands at 2 k-points) and 16 s (45 k-points, bands at 5 k-points) on 16 vCPUs (Intel Xeon).", "HSE06+SOC single point with band energies (10 atoms, 36 k-points, bands at 2 k-points): 67 s on 16 vCPUs (Intel Xeon).", "Together these used 25 vCPU-minutes."]}}